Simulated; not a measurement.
{"formula": "Sr2FeAsO6", "space_group": "Fm-3m", "property": "effective masses", "method": {"name": "r²SCAN+U without spin–orbit coupling or phonons, as the bare bands' conductivity masses, averaged over each edge's carriers at 300 K", "program": "The DFT code and BoltzTraP2 26.3.1", "known_error": "We have no test on magnets, whose masses depend strongly on the functional and the U."}, "notes": ["The distance to the next band is the least at one k-point, among the states within 0.1 eV of the edge.", "The masses are averaged over magnetic domains.", "The moments are held in their order, which a real crystal may have lost at 300 K. Another order, even of nearly the same energy, can halve or double a heavy mass.", "These masses can depend strongly on the U, and with the same U two codes differed by a quarter in one of our tests. Real carriers in such a crystal may hop as small polarons, which are left out.", "The remaining notes are on the crystal's structure and ground state.", "In our tests on oxides, the gap in r²SCAN with a U missed measured ones by 0.5 eV on average, and was about as often too wide as too narrow.", "r²SCAN+U can choose the wrong magnetic order, or give one to a crystal that really has none."], "structure": {"cell": {"a": 7.697}, "sites": [["Sr", "8c", 0.25, 0.25, 0.25], ["Fe", "4a", 0, 0, 0], ["As", "4b", 0.5, 0.5, 0.5], ["O", "24e", 0.2608, 0, 0]], "relaxed_in": "r²SCAN+U (U = 2.5 eV on Fe)", "starting_structure": "a calculated one from the Alexandria database"}, "values": {"electron_mass_mₑ": 2.8, "electron_density_of_states_mass_mₑ": 5.0, "effective_density_of_conduction_states_at_300_K_per_cm3": 2.8e+20, "distance_to_the_next_conduction_band_of_its_spin_eV": 0.13, "hole_mass_mₑ": 1.6, "hole_density_of_states_mass_mₑ": 2.9, "effective_density_of_valence_states_at_300_K_per_cm3": 1.3e+20, "distance_to_the_next_valence_band_of_its_spin_eV": 0.02}, "ground_state": {"method": "r²SCAN+U", "program": "dft", "energy_above_hull_meV_per_atom": 72, "magnetic_order": "antiferromagnetic"}, "notes_on_the_results": {"notes": ["The magnetic cell is twice as large as the crystal's primitive cell. That folds the bands, so the next band can be the same one, brought from another wavevector.", "The remaining notes are on the crystal's structure and ground state.", "The crystal's relaxation began in space group I4/m with 10 atoms in the primitive cell, and ended within 0.03 Å of the higher symmetry of space group Fm-3m."]}, "run_times": {"this_property": ["r²SCAN+U single point with band energies, 6 runs (20 atoms, 200 k-points, spin-polarised): from 12 s (bands at 2 k-points) to 56 s (bands at 320 k-points) on 16 vCPUs (AMD EPYC), summing to 3.6 min.", "BoltzTraP2, band interpolation and Boltzmann transport (20 atoms, 18 bands, 555 irreducible k-points): 12 s on 4 vCPUs (AMD EPYC).", "Together these used 59 vCPU-minutes."]}}